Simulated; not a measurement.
{"formula": "ZnS", "space_group": "P3m1", "property": "band gap", "method": {"name": "HSE06, without phonons or spin–orbit coupling, but for the values that name the coupling", "program": "dft", "known_error": "In our tests on 150 semiconductors to which it gave 1 to 4 eV, HSE06 missed the measured gap by 0.3 eV on average, and was up to about 1 eV too narrow in ionic ones."}, "structure": {"cell": {"a": 3.81, "c": 62.288}, "sites": [["Zn", "1a", 0, 0, 0], ["Zn", "1a", 0, 0, 0.1001], ["Zn", "1a", 0, 0, 0.2001], ["Zn", "1a", 0, 0, 0.3501], ["Zn", "1a", 0, 0, 0.5], ["Zn", "1a", 0, 0, 0.7], ["Zn", "1a", 0, 0, 0.8001], ["Zn", "1b", "1/3", "2/3", 0.1501], ["Zn", "1b", "1/3", "2/3", 0.3], ["Zn", "1b", "1/3", "2/3", 0.4001], ["Zn", "1b", "1/3", "2/3", 0.55], ["Zn", "1b", "1/3", "2/3", 0.65], ["Zn", "1b", "1/3", "2/3", 0.85], ["Zn", "1b", "1/3", "2/3", 0.9501], ["Zn", "1c", "2/3", "1/3", 0.05], ["Zn", "1c", "2/3", "1/3", 0.2501], ["Zn", "1c", "2/3", "1/3", 0.4501], ["Zn", "1c", "2/3", "1/3", 0.6], ["Zn", "1c", "2/3", "1/3", 0.75], ["Zn", "1c", "2/3", "1/3", 0.9], ["S", "1a", 0, 0, 0.0626], ["S", "1a", 0, 0, 0.1627], ["S", "1a", 0, 0, 0.3125], ["S", "1a", 0, 0, 0.4625], ["S", "1a", 0, 0, 0.6625], ["S", "1a", 0, 0, 0.7626], ["S", "1a", 0, 0, 0.9625], ["S", "1b", "1/3", "2/3", 0.1126], ["S", "1b", "1/3", "2/3", 0.2626], ["S", "1b", "1/3", "2/3", 0.3626], ["S", "1b", "1/3", "2/3", 0.5125], ["S", "1b", "1/3", "2/3", 0.6126], ["S", "1b", "1/3", "2/3", 0.8125], ["S", "1b", "1/3", "2/3", 0.9126], ["S", "1c", "2/3", "1/3", 0.0125], ["S", "1c", "2/3", "1/3", 0.2126], ["S", "1c", "2/3", "1/3", 0.4126], ["S", "1c", "2/3", "1/3", 0.5625], ["S", "1c", "2/3", "1/3", 0.7125], ["S", "1c", "2/3", "1/3", 0.8625]], "relaxed_in": "r²SCAN", "starting_structure": "a calculated one from the Materials Project"}, "values": {"band_gap_eV": 3.39, "gap_type": "direct", "valence_top_at": "Γ", "conduction_bottom_at": "Γ", "least_direct_gap_eV": 3.39, "band_gap_with_spin_orbit_eV": 3.38}, "measured": ["Measured on ZnS (sphalerite, F-43m): band gap 3.8 eV (p-type).", "Measured on ZnS (zinc-blende, F-43m): band gap 3.67 eV (298 K, direct, optical absorption).", "Measured on ZnS (β, F-43m): band gap 3.54 eV (300 K).", "Measured on ZnS (cubic, F-43m): band gap 3.68 eV (298 K).", "Measured on ZnS (zincblende, F-43m): band gap 3.85 eV (19 K, measured value quoted from literature).", "Measured on ZnS (sphalerite, F-43m): band gap 3.6 eV (at Γ)."], "ground_state": {"method": "r²SCAN", "program": "dft", "energy_above_hull_meV_per_atom": 0, "band_gap_eV": 2.72, "magnetic_order": "none"}, "notes_on_the_results": {"notes": ["The gap with spin–orbit coupling is HSE06's, less the 0.01 eV that the coupling takes from the gap in r²SCAN on this structure."]}, "run_times": {"this_property": ["HSE06 single point with band energies (40 atoms, 36 k-points, bands at 1 k-point): 2.0 min on 32 vCPUs (Intel Xeon).", "r²SCAN+SOC single point with band energies (40 atoms, 36 k-points, with a search for the band edges over many further k-points): 3.1 min on 16 vCPUs (Intel Xeon).", "Together these used 1.9 vCPU-hours.", "Of these, the runs added for a study of the band edges with spin–orbit coupling (methods run: r²SCAN+SOC) used 50 vCPU-minutes.", "A calculation may also rest on runs that weren't added for it."]}}